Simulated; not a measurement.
{"formula": "K2CO3", "space_group": "C2/c", "property": "Seebeck coefficient against doping and temperature", "of": {"carriers": "holes"}, "method": {"name": "Boltzmann equation at a constant relaxation time, on r²SCAN's bands with spin–orbit coupling", "program": "The DFT code and BoltzTraP2 26.3.1", "known_error": "In our only tests with gaps over 1 eV in r²SCAN, on three oxides and TiCoSb, whose gaps reach 2.2 eV, it fell short of all 14 measured coefficients, typically by a third."}, "notes": ["BoltzTraP2 interpolated the bands from 126 k-points that symmetry leaves distinct, and misses further points near the edges by about 1 meV.", "Each mass is that of one parabolic band with as many holes and the same conductivity or Seebeck coefficient.", "While one sign of carrier conducts, the coefficient depends on how the relaxation time changes with energy, and not on its length. The second set of values has scattering in proportion to the density of states, which in doped crystals missed measurements by more, nearly always falling short, and sometimes had the wrong sign.", "Doping only moves the Fermi level in the static crystal's bands, which is crude at 10²¹ per cm³. Phonon drag and polarons are left out, and whether the crystal can be so doped or so heated isn't calculated.", "The remaining notes are on the crystal's structure and ground state.", "The gap in r²SCAN is typically 20 to 30% too narrow, by our tests."], "caution": "Some of these results are doubtful; see the notes after them.", "values": {"net_doping_per_cm3": [1e+18, 1e+19, 1e+20, 1e+21], "seebeck_coefficient_microvolt_per_K": {"300 K": [774, 576, 378, 182], "600 K": [820, 622, 423, 223], "900 K": [836, 638, 439, 238]}, "seebeck_coefficient_with_scattering_by_density_of_states_microvolt_per_K": {"300 K": [734, 536, 339, 151], "600 K": [795, 596, 398, 199], "900 K": [819, 620, 422, 221]}, "seebeck_coefficient_by_axis_microvolt_per_K": {"best conducting": {"300 K": [774, 576, 377, 181], "600 K": [818, 620, 421, 221], "900 K": [834, 635, 436, 235]}, "second": {"300 K": [771, 573, 375, 179], "600 K": [819, 621, 422, 222], "900 K": [836, 638, 439, 238]}, "third": {"300 K": [842, 644, 446, 251], "600 K": [868, 669, 470, 268], "900 K": [868, 669, 470, 268]}}, "conductivity_over_relaxation_time_1e18_per_ohm_m_s": {"300 K": [0.0044, 0.044, 0.44, 4.2], "600 K": [0.0032, 0.031, 0.31, 3.0], "900 K": [0.0023, 0.023, 0.23, 2.1]}, "conductivity_over_relaxation_time_by_axis_1e18_per_ohm_m_s": {"best conducting": {"300 K": [0.007, 0.07, 0.7, 6.6], "600 K": [0.0049, 0.049, 0.49, 4.6], "900 K": [0.0035, 0.035, 0.35, 3.3]}, "second": {"300 K": [0.0061, 0.061, 0.6, 5.7], "600 K": [0.0042, 0.042, 0.42, 4.0], "900 K": [0.003, 0.03, 0.3, 2.9]}, "third": {"300 K": [0.00027, 0.0027, 0.027, 0.3], "600 K": [0.00031, 0.0031, 0.031, 0.31], "900 K": [0.00027, 0.0027, 0.027, 0.26]}}, "fermi_level_below_the_valence_band_top_eV": {"300 K": [-0.17, -0.11, -0.05, 0.01], "600 K": [-0.4, -0.28, -0.16, -0.04], "900 K": [-0.65, -0.47, -0.29, -0.1]}, "conductivity_mass_in_electron_masses": {"300 K": [6.3, 6.3, 6.4, 6.7], "600 K": [8.9, 8.9, 9.0, 9.5], "900 K": [12, 12, 12, 13]}, "seebeck_mass_in_electron_masses": {"300 K": [8.8, 8.8, 8.7, 8.2], "600 K": [6.3, 6.3, 6.2, 5.8], "900 K": [4.7, 4.7, 4.7, 4.4]}, "highest_power_factor_over_relaxation_time_1e10_W_per_m_K2_s": {"300 K": 14, "600 K": 15, "900 K": 12}, "doping_at_that_power_factor_per_cm3": {"300 K": 1e+21, "600 K": 1e+21, "900 K": 1e+21}, "seebeck_coefficient_at_that_power_factor_microvolt_per_K": {"300 K": 182, "600 K": 223, "900 K": 238}, "gap_of_these_bands_eV": 4.61}, "structure": {"cell": {"a": 5.592, "b": 10.033, "c": 6.752, "beta": 100.83}, "sites": [["K", "4a", 0, 0, 0], ["K", "4e", 0, 0.3344, 0.25], ["C", "4e", 0, 0.6681, 0.25], ["O", "4e", 0, 0.7969, 0.25], ["O", "8f", 0.1719, 0.3959, 0.6872]], "relaxed_in": "r²SCAN", "starting_structure": "a calculated one from the Materials Project"}, "ground_state": {"method": "r²SCAN", "program": "dft", "energy_above_hull_meV_per_atom": 0, "magnetic_order": "none"}, "notes_on_the_results": {"notes": ["The holes are so heavy that they may hop rather than move in bands, which the calculation assumes.", "The bands have a gap of 4.61 eV, against a gap of 4.61 eV without spin–orbit coupling.", "Within 0.3 eV of their top, the valence bands have maxima at Γ (one valley) and at the zone-boundary point k = (0, 0, 0.5) (one valley, 0.02 eV lower). Here k is in the reciprocal axes of the conventional cell. Valleys with a barrier of under 15 meV between them count as one.", "The values without an axis are for grains of all orientations side by side. In so low a symmetry the axes are the conductivity's principal ones, which are found anew at each doping and temperature. It can conduct under 5% as well along the third as it does at best, so the coefficient there is of little use.", "The highest power factor is sought among the dopings of 10¹⁷ to 10²¹ per cm³ that give the coefficient the carriers' own sign, and leave the Fermi level within 0.5 eV of the gap. At 300, 600 and 900 K it is still rising at one of those limits."]}, "run_times": {"this_property": ["r²SCAN+SOC single point with band energies, 3 runs (12 atoms, 48 k-points): from 10 s (bands at 12 k-points) to 17 s (bands at 72 k-points) on 16 vCPUs (AMD EPYC), summing to 42 s.", "BoltzTraP2, band interpolation and Boltzmann transport (12 atoms, 3 bands, 126 irreducible k-points): 6 s on 4 vCPUs (Intel Xeon).", "BoltzTraP2, band interpolation and search for valleys (12 atoms, 3 bands, 126 irreducible k-points): 4 s on 4 vCPUs (Intel Xeon).", "Together these used 12 vCPU-minutes."]}}